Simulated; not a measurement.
{"formula": "LaNbGa", "space_group": "P4/nmm", "property": "orbital make-up of the electronic states", "method": {"name": "r²SCAN, with Löwdin's projections of the states", "program": "our DFT code", "known_error": "In our tests on 61 crystals, our DFT code and VASP agreed within 0.05 eV on a centre and 1 point on a share nine times in ten, but another choice of orbitals often changes a share by 10 to 60% of itself, and typically moves a centre by 0.1 eV, or by 0.3 for an early metal's d and 0.7 for a metal's p."}, "notes": ["Our DFT code projects the states on free atoms' orbitals, made orthogonal by Löwdin's method, and our own script averages over energy, so counts and shares are approximate.", "A shell's centre is the mean energy of the middle 80% of its filled states, over all its element's atoms, and its marks are the means around their 10% and 90% points. Its count includes its share of the bonds, so a formally empty shell has one too.", "Energies are from the Fermi level, and states are counted down to −12 eV, or −17 for La 5d, Nb 4d, Ga 4s and Ga 4p. A shell may have gaps between its marks, so its centre is a mean and needn't be a level. Weight in a distant band can pull a mark far out, and the centre too.", "Densities of states are of both spins, and are converged to about 5%, except beside narrow peaks and in dips. Those at the Fermi level are averaged over about 0.1 eV, so beside a steep edge they take in its tail.", "The rest of the states lies in shells that aren't named, such as most elements' outer s, or in no orbital, as between the atoms. Most metals' empty p shells aren't projected on, so their neighbours' counts and shares take in part of that weight.", "The d shell of La is wide enough to take in part of the neighbours' states, so its weight in the filled states and at the Fermi level can be too high.", "The f shell of La is empty in the free atom, so its count is mixed in from other states, and its weight in the filled states and at the Fermi level depends much on the projection."], "structure": {"origin_choice": 2, "cell": {"a": 4.102, "c": 8.834}, "sites": [["La", "2c", 0.25, 0.25, 0.3325], ["Nb", "2a", 0.75, 0.25, 0], ["Ga", "2c", 0.25, 0.25, 0.7848]], "relaxed_in": "r²SCAN", "starting_structure": "a calculated one from the Alexandria database"}, "values": {"filled_shells": {"La 5d": {"electrons_per_atom": 2.1, "centre_eV": -1.47, "lower_mark_eV": -5.0, "upper_mark_eV": -0.4}, "La 4f": {"electrons_per_atom": 0.1, "centre_eV": -0.96, "lower_mark_eV": -3.3, "upper_mark_eV": -0.2}, "Nb 4d": {"electrons_per_atom": 4.2, "centre_eV": -1.36, "lower_mark_eV": -3.8, "upper_mark_eV": -0.3}, "Ga 4s": {"electrons_per_atom": 1.1, "centre_eV": -6.11, "lower_mark_eV": -6.7, "upper_mark_eV": -3.7}, "Ga 4p": {"electrons_per_atom": 2.2, "centre_eV": -1.53, "lower_mark_eV": -3.1, "upper_mark_eV": -0.4}}, "states_at_the_fermi_level_per_eV_per_atom": 0.56, "mean_states_per_eV_per_atom_in_ranges_from_the_fermi_level": {"−1.5 to 0 eV": 1.22, "−0.3 to 0 eV": 0.89, "0 to 0.3 eV": 0.55, "0 to 1.5 eV": 0.73}, "shares_at_the_fermi_level_percent": {"Nb 4d": 40, "La 5d": 31, "Ga 4p": 18, "La 4f": 3, "Ga 4s": 1, "the rest": 7}, "states_at_the_fermi_level_per_eV_per_atom_of_its_element": {"La 5d": 0.52, "La 4f": 0.047, "Nb 4d": 0.67, "Ga 4s": 0.017, "Ga 4p": 0.31}}, "ground_state": {"method": "r²SCAN", "program": "our DFT code", "energy_above_hull_meV_per_atom": 109, "magnetic_order": "none"}, "notes_on_the_results": {"notes": ["Within 1.5 eV of the Fermi level the density of states, per eV and atom and averaged over about 0.1 eV, is highest (1.90) at −0.75 eV. It stays above half of that from −1.08 to −0.18 eV. Within 1.5 eV of the Fermi level it is lowest (0.44) at +1.15 eV."]}, "run_times": {"this_property": ["Our DFT code, r²SCAN single point with density of states (6 atoms, 324 k-points, 2,048-point k-mesh for the density of states): 72 s on 4 vCPUs (Intel Xeon)."]}}